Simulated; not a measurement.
{"formula": "Ca2Ag5Zn2Al", "space_group": "P4/mbm", "property": "Bader charges", "method": {"name": "r²SCAN, with Bader's analysis of the density", "program": "our DFT code", "known_error": "In our tests on over 100 crystals, our DFT code's and VASP's mean charges of an element differed by 0.01 e in the median, and by about 0.3 e at most, in perchlorates, where our DFT code's match a calculation with all the electrons."}, "notes": ["Sites are numbered by element in the order of the structure's list, and are given only where an element's atoms differ by 0.05 e or more.", "A Bader charge is not an oxidation state: in a salt it's usually smaller, and in an alloy it also counts how the atoms share the space.", "Our own script averages the atoms' charges, and gives any maximum of the density on a bond between two like atoms of a non-metal or metalloid to those atoms.", "Electrons between the atoms, as in an electride, count as an atom's unless the density has a maximum there."], "structure": {"cell": {"a": 10.104, "c": 3.826}, "sites": [["Ca", "4g", 0.1776, 0.6776, 0], ["Ag", "2c", 0, 0.5, 0.5], ["Ag", "8j", 0.0581, 0.1979, 0.5], ["Zn", "4g", 0.3791, 0.8791, 0], ["Al", "2a", 0, 0, 0]], "relaxed_in": "r²SCAN", "starting_structure": "a calculated one from the Alexandria database"}, "values": {"mean_charges_e": {"Ca": 1.39, "Ag": -0.7, "Zn": -0.07, "Al": 0.88}, "charges_of_unlike_sites_e": {"Ag1": -0.66, "Ag2": -0.71}, "mean_basin_volumes_Å3": {"Ca": 14.0, "Ag": 24.0, "Zn": 16.2, "Al": 14.7}}, "ground_state": {"method": "r²SCAN", "program": "our DFT code", "energy_above_hull_meV_per_atom": 93, "magnetic_order": "none"}, "run_times": {"this_property": ["Our DFT code, r²SCAN single point with Bader charges (20 atoms, 224 k-points): 29 s on 16 vCPUs (Intel Xeon)."]}}